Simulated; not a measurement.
{"formula": "K2AgRhCl6", "space_group": "P-3m1", "property": "Bader charges", "method": {"name": "r²SCAN+rVV10, with Bader's analysis of the density", "program": "our DFT code", "known_error": "In our tests on over 100 crystals, our DFT code's and VASP's mean charges of an element differed by 0.01 e in the median, and by about 0.3 e at most, in perchlorates, where our DFT code's match a calculation with all the electrons."}, "notes": ["A Bader charge is not an oxidation state: in a salt it's usually smaller, and in an alloy it also counts how the atoms share the space.", "Our own script averages the atoms' charges, and gives any maximum of the density on a bond between two like atoms of a non-metal or metalloid to those atoms.", "The remaining notes are on the crystal's structure and ground state.", "r²SCAN+rVV10 puts Cu's and Ag's filled d levels too high, so such a compound's gap is typically 1 to 2 eV too narrow, and can close."], "values": {"mean_charges_e": {"K": 0.89, "Ag": 0.61, "Rh": 1.0, "Cl": -0.56}, "mean_basin_volumes_Å3": {"K": 21.8, "Ag": 20.2, "Rh": 13.0, "Cl": 28.7}}, "structure": {"cell": {"a": 6.8, "c": 6.552}, "sites": [["K", "2d", "1/3", "2/3", 0.3185], ["Ag", "1a", 0, 0, 0], ["Rh", "1b", 0, 0, 0.5], ["Cl", "6i", 0.1634, 0.8366, 0.7081]], "relaxed_in": "r²SCAN+rVV10", "starting_structure": "a calculated one, made by putting other elements into a structure from the Materials Project or the Crystallography Open Database and relaxing it with the learned potential PET-OMat"}, "ground_state": {"method": "r²SCAN+rVV10", "program": "our DFT code", "energy_above_hull_meV_per_atom": 29, "magnetic_order": "none"}, "notes_on_the_results": {"notes": ["The basins leave out 5% of the cell, where the density is under 0.001 electrons per bohr³."]}, "run_times": {"this_property": ["Our DFT code, r²SCAN+rVV10 single point with Bader charges (10 atoms, 180 k-points): 29 s on 4 vCPUs (Intel Xeon)."]}}